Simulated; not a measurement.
{"material": "amorphous Hf₆₄Mg₂₆Al₁₀ oxide", "family": "amorphous high-κ oxides", "design": {"base": "Hf", "second": "Al", "second_percent": 10, "third": "Mg", "third_percent": 26, "fourth": null, "fourth_percent": 0, "nitrogen": 0}, "nominal_atomic_percent": {"Al": 3.72, "Hf": 23.79, "Mg": 9.67, "O": 62.83}, "method": "One cell of this glass, which learned potentials quenched from the melt and DFT then relaxed. One cell's values scatter about the glass's. Springs kept the hot anions from pairing. So fast a quench leaves more disorder than a real glass has, and the composition may really crystallise or unmix. VASP then calculated the cells in r²SCAN+rVV10 at one k-point, without spin. A cell counts as relaxed if no force is over 0.15 eV/Å. A learned potential proposes how the ions follow a strain or a field, and directions in which it slides are pinned. That can leave one cell's modulus a fifth too high. The moduli are Voigt's averages, an upper bound. Neighbours are counted within 1.32 times the cation's usual distance to its three nearest anions, and their means are over the cations. The mean bond length averages each kind of bond's median. The formation energy is from the elements' crystals and molecules, whose runs had their own cutoff and k-meshes, with no correction. The electrons' responses are plain r²SCAN's. The spectrum is of independent electrons on a finer mesh, with the empty bands raised by HSE06's shift. Tauc's line is fitted where α is 30,000 to 200,000 per cm, and no gap is given where it ends well below the cells' lowest transitions. The index is at 633 nm, from ε∞ in a finite field, with that spectrum's dispersion.", "check_against_measurements": {"summary": "Against measurements on dense films and bulk glasses of oxides and oxynitrides, this method's mean error, and its root-mean-square error in a change, were: density 1% low and 5% (45 cases); Young's modulus 18% low and 21% (29 cases); index 1% high and 3% (34 cases); dielectric constant κ 3% low and 37% (76 cases); Tauc gap 13% low and 23% (31 cases, and 1 with no value). Over amorphous materials of all sorts, they were 1% high and 2% for 50 bond lengths, and 1% high and 13% for 53 coordination numbers. No formation energy or thermal conductivity was compared.", "properties": {"density": {"bar": "met", "least_change_taken_as_resolved": "12%"}, "Young's modulus": {"bar": "missed, with an error in a change of 21% (23% among films), against a bar of 11% and 64% for predicting no change", "least_change_taken_as_resolved": "26%"}, "refractive index": {"bar": "missed, with an error in a change of 4.1% among films, against a bar of 3.5% and 19% for predicting no change", "least_change_taken_as_resolved": "7%"}, "dielectric constant κ": {"bar": "missed, with an error in a change of 37% (45% among films), against a bar of 15% and 90% for predicting no change", "least_change_taken_as_resolved": "57%"}, "Tauc gap": {"bar": "missed, with an error in a change of 23%, against a bar of 9% and 39% for predicting no change", "least_change_taken_as_resolved": "26%"}, "mean bond length": {"bar": "missed, with an error in a change of 2.7% among films, against a bar of 2% and 22% for predicting no change", "least_change_taken_as_resolved": "4%"}, "mean coordination number": {"bar": "missed, with an error in a change of 13% (15% among films), against a bar of 10% and 69% for predicting no change", "least_change_taken_as_resolved": "17%"}}}, "atoms_in_the_cell": {"Al": 4, "Hf": 24, "Mg": 9, "O": 63}, "density_g_per_cm3": 7.584, "youngs_modulus_gpa": 131.141, "mean_coordination": 5.595, "mean_bond_length_angstrom": 2.055, "formation_energy_ev_per_atom": -3.524, "static_dielectric_constant": 16.361, "refractive_index": 1.957, "tauc_gap_ev": 5.856, "bulk_modulus_gpa": 120.909, "shear_modulus_gpa": 49.704, "electronic_dielectric_constant": 3.732, "hse06_gap_between_levels_at_gamma_ev": 5.587, "failures": [], "structure_from_the_learned_potential": {"cubic_cell_side_angstrom": 10.698, "positions_angstrom": {"Al": [[6.008, 4.781, 2.802], [2.175, 2.882, 9.537], [8.924, 10.098, 0.784], [1.669, 1.894, 1.405]], "Hf": [[2.698, 2.76, 6.295], [3.603, 7.707, 1.808], [5.592, 9.294, 10.593], [0.649, 3.439, 4.303], [5.976, 2.105, 4.875], [9.557, 1.375, 5.608], [5.045, 2.956, 0.1], [8.369, 7.285, 1.552], [6.412, 7.202, 4.297], [3.939, 9.802, 5.153], [8.423, 4.766, 6.428], [4.727, 0.74, 8.093], [8.41, 2.722, 2.173], [0.576, 9.793, 3.373], [0.972, 6.595, 3.416], [2.696, 8.501, 8.767], [0.55, 4.853, 0.716], [7.528, 1.307, 9.934], [6.461, 8.688, 7.408], [0.951, 5.07, 7.963], [9.371, 7.749, 5.866], [10.034, 9.426, 8.494], [5.652, 3.952, 7.721], [3.593, 6.51, 6.218]], "Mg": [[5.971, 6.245, 10.136], [0.709, 8.126, 0.676], [4.409, 0.635, 2.017], [9.057, 6.646, 9.024], [10.466, 1.729, 8.954], [7.839, 9.989, 4.095], [3.177, 4.067, 2.54], [8.412, 4.259, 10.053], [1.282, 10.518, 6.575]], "O": [[2.82, 3.214, 4.331], [7.555, 8.734, 5.566], [6.605, 10.366, 8.863], [7.436, 8.433, 3.007], [10.397, 6.54, 1.485], [6.68, 3.168, 3.251], [1.223, 3.433, 2.182], [5.597, 7.119, 6.298], [7.456, 5.024, 8.178], [2.577, 7.827, 10.66], [6.76, 3.737, 5.958], [7.548, 1.023, 5.079], [9.693, 2.359, 3.63], [7.594, 8.993, 0.436], [1.372, 4.419, 6.074], [1.019, 2.009, 10.495], [5.46, 10.263, 6.523], [1.327, 9.884, 8.676], [1.707, 8.342, 2.441], [9.33, 0.091, 9.909], [9.51, 3.877, 1.065], [2.244, 6.601, 7.874], [2.286, 5.817, 1.96], [1.253, 0.509, 2.254], [1.324, 2.915, 8.019], [8.768, 2.572, 9.117], [1.991, 4.568, 9.957], [9.656, 3.33, 6.031], [4.179, 9.57, 1.384], [0.937, 1.695, 5.476], [4.049, 9.931, 9.253], [5.613, 7.839, 9.034], [3.034, 0.702, 6.842], [5.676, 0.846, 0.385], [0.071, 8.844, 6.701], [10.343, 7.972, 9.765], [10.043, 0.581, 7.372], [5.118, 5.631, 4.037], [2.01, 9.911, 4.772], [3.731, 2.231, 9.257], [9.955, 6.094, 7.107], [8.29, 0.894, 1.424], [3.427, 2.217, 1.346], [6.12, 2.226, 8.727], [4.609, 8.366, 3.918], [4.799, 2.316, 6.531], [9.966, 9.125, 1.708], [9.699, 10.427, 4.441], [3.885, 4.599, 6.956], [7.085, 3.067, 0.427], [10.348, 7.916, 4.144], [8.405, 8.212, 7.892], [5.162, 4.591, 9.581], [7.325, 5.912, 2.617], [5.323, 7.375, 0.884], [3.42, 8.531, 6.77], [7.895, 6.219, 10.598], [10.254, 5.078, 9.522], [4.799, 0.696, 3.969], [2.43, 6.624, 4.699], [4.873, 4.35, 1.577], [8.055, 6.238, 5.19], [10.482, 5.124, 3.887]]}}, "structure_relaxed_by_dft": {"cubic_cell_side_angstrom": 10.715, "positions_angstrom": {"Al": [[5.982, 4.805, 2.866], [2.181, 2.885, 9.545], [8.926, 10.119, 0.795], [1.641, 1.893, 1.397]], "Hf": [[2.708, 2.763, 6.292], [3.532, 7.641, 1.651], [5.598, 9.299, 10.619], [0.633, 3.442, 4.31], [5.982, 2.13, 4.906], [9.549, 1.386, 5.607], [5.046, 2.961, 0.118], [8.379, 7.304, 1.578], [6.443, 7.231, 4.342], [3.944, 9.885, 5.199], [8.436, 4.773, 6.472], [4.74, 0.734, 8.131], [8.393, 2.741, 2.175], [0.575, 9.798, 3.376], [0.975, 6.615, 3.404], [2.672, 8.523, 8.707], [0.537, 4.841, 0.697], [7.534, 1.307, 9.953], [6.492, 8.704, 7.43], [0.983, 5.085, 7.956], [9.4, 7.746, 5.877], [10.061, 9.461, 8.482], [5.65, 3.96, 7.748], [3.671, 6.529, 6.16]], "Mg": [[6.021, 6.252, 10.12], [0.687, 8.148, 0.657], [4.38, 0.61, 2.02], [9.118, 6.666, 9.048], [10.48, 1.759, 8.941], [7.837, 10.013, 4.13], [3.146, 4.04, 2.534], [8.428, 4.271, 10.076], [1.27, 10.569, 6.55]], "O": [[2.813, 3.212, 4.332], [7.586, 8.743, 5.589], [6.601, 10.388, 8.898], [7.471, 8.456, 3.038], [10.414, 6.542, 1.469], [6.684, 3.192, 3.288], [1.206, 3.427, 2.183], [5.677, 7.085, 6.383], [7.464, 5.017, 8.225], [2.555, 7.818, 10.616], [6.778, 3.738, 5.994], [7.543, 1.026, 5.118], [9.678, 2.379, 3.639], [7.595, 9.005, 0.465], [1.366, 4.405, 6.078], [0.988, 2.054, 10.505], [5.482, 10.283, 6.565], [1.342, 9.948, 8.624], [1.711, 8.351, 2.41], [9.325, 0.064, 9.919], [9.513, 3.88, 1.071], [2.281, 6.605, 7.838], [2.274, 5.8, 1.932], [1.225, 0.5, 2.234], [1.346, 2.912, 8.018], [8.774, 2.577, 9.142], [2.006, 4.571, 9.963], [9.668, 3.341, 6.038], [4.188, 9.536, 1.408], [0.926, 1.695, 5.486], [4.041, 9.92, 9.267], [5.659, 7.863, 9.062], [3.06, 0.684, 6.82], [5.664, 0.846, 0.391], [0.072, 8.887, 6.675], [10.463, 7.975, 9.707], [10.03, 0.595, 7.378], [5.121, 5.648, 4.135], [2.006, 9.921, 4.765], [3.737, 2.229, 9.273], [9.99, 6.099, 7.127], [8.302, 0.912, 1.414], [3.402, 2.207, 1.325], [6.126, 2.23, 8.753], [4.716, 8.406, 4.124], [4.81, 2.321, 6.569], [9.971, 9.122, 1.694], [9.71, 10.465, 4.423], [3.893, 4.613, 6.939], [7.085, 3.073, 0.442], [10.361, 7.932, 4.135], [8.444, 8.231, 7.911], [5.171, 4.59, 9.616], [7.293, 5.939, 2.637], [5.321, 7.353, 0.856], [3.466, 8.537, 6.776], [7.94, 6.25, 10.624], [10.278, 5.072, 9.527], [4.797, 0.729, 3.984], [2.441, 6.639, 4.678], [4.865, 4.331, 1.635], [8.088, 6.236, 5.223], [10.511, 5.145, 3.897]]}}, "run_times": ["melt and quench on the learned potential PET-MAD-S 1.6 (with VASP's single points, to correct its pressure), 6 runs (100 to 102 atoms): 6,780 to 11,812 s each on 4 vCPUs (AMD EPYC).", "r²SCAN+rVV10 relaxation in VASP, 6 runs (100 to 102 atoms): 497 to 596 s each on 16 vCPUs (AMD EPYC).", "r²SCAN response to a field in VASP, 4 runs (100 to 102 atoms): 1,142 to 1,941 s each on 16 vCPUs (AMD EPYC).", "r²SCAN+rVV10 force constants in VASP, 4 runs (100 to 102 atoms): 482 to 960 s each on 16 vCPUs (AMD EPYC).", "r²SCAN+rVV10 elastic constants in VASP, 6 runs (100 to 102 atoms): 1,201 to 1,648 s each on 16 vCPUs (AMD EPYC).", "HSE06 levels in VASP, 4 runs (100 to 102 atoms): 208 to 283 s each on 16 vCPUs (AMD EPYC).", "r²SCAN optical spectrum in VASP, 4 runs (100 to 102 atoms): 559 to 1,010 s each on 16 vCPUs (AMD EPYC)."]}